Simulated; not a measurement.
{"formula": "Bi2PuO4Cl", "space_group": "P4/mmm", "property": "magnetic ground state among collinear orders", "method": {"name": "r²SCAN", "program": "dft", "known_error": "On compounds of Ce, Yb and the actinides in our tests, it told rightly whether a magnet has a net moment or is an antiferromagnet in 29 of 41, and gave moments to 30 of 43 that have no magnetic order."}, "notes": ["The moments are spins alone, and a site's is that within a sphere whose radius is about 0.4 of its atom's shortest bond.", "The values with spin–orbit coupling rest on a further run, with no atom moved and the spins started along c. All the others leave it out. A small change in an actinide's spin doesn't show that the coupling matters little.", "The polarisation is averaged over about 0.1 eV.", "A partly filled 5f shell has several states in r²SCAN, and a calculation can end in one that is up to 0.1 eV per atom above the lowest, with another gap and another ranking of the magnetic orders.", "The moments on plutonium are the spins alone, without the orbital moment, which opposes the spin and is usually as large or larger. The real moments on plutonium, and their order, may be quite different, or they may vanish. With five 5f electrons plutonium's real moment is about 1 μB at most, and with six it is zero, so a larger spin here doesn't mean a larger real moment.", "r²SCAN can give a metal moments that are too large, or that the real one lacks, and can choose the wrong order."], "caution": "Some of these results are doubtful; see the notes after them.", "structure": {"cell": {"a": 3.931, "c": 8.901}, "sites": [["Bi", "2g", 0, 0, 0.2844], ["Pu", "1c", 0.5, 0.5, 0], ["O", "4i", 0, 0.5, 0.1613], ["Cl", "1d", 0.5, 0.5, 0.5]], "relaxed_in": "r²SCAN", "starting_structure": "a calculated one from the Alexandria database"}, "values": {"magnetic_order": "ferromagnetic", "kind_of_order_is_decided_in_this_method": false, "net_moment_μB_per_formula_unit": 4.78, "magnetisation_T": 0.4, "site_moments_μB": {"Pu": 4.32}, "spin_polarisation_at_fermi_level_percent": 82, "with_spin_orbit": {"sizes_of_spin_moments_μB": {"Pu": 4.08}, "net_spin_moment_μB_per_formula_unit": 4.54}, "without_it_on_the_same_k_points": {"sizes_of_spin_moments_μB": {"Pu": 4.32}, "net_spin_moment_μB_per_formula_unit": 4.78}, "list_of_orders_from_another_structure_or_filling": [{"order": "spins opposed in none of the Pu–Pu pairs at 3.93 Å and all at 8.90 Å", "energy_meV_per_magnetic_atom": -0.2}, {"order": "parallel spins", "energy_meV_per_magnetic_atom": 0}, {"order": "spins opposed in half of the Pu–Pu pairs at 3.93 Å and all at 8.90 Å", "energy_meV_per_magnetic_atom": 51}, {"order": "spins opposed in all of the Pu–Pu pairs at 3.93 Å and all at 8.90 Å", "energy_meV_per_magnetic_atom": 54}]}, "ground_state": {"method": "r²SCAN", "program": "dft", "energy_above_hull_meV_per_atom": 45}, "notes_on_the_results": {"notes": ["By their coarse meshes of k-points, the list's energies can be several meV off.", "The runs in the list of orders had another structure, spin state or filling of the orbitals than the ground state, so their energies don't measure the coupling of its spins.", "The magnetic order is undecided, since the lowest states are too close to rank with confidence. One of them has opposed spins and no net moment, and the values are for another.", "No state is clearly lower than this one, of those found from 17 collinear starts. The list's distances and energies, per Pu, are from rougher runs with fewer k-points, on one structure close to the final one. With the two compared states relaxed and with the full k-points, the best other state lies 0.1 meV per Pu lower. That is so slight that parallel spins are shown by convention. The list leaves out further states, from +57 up.", "Parallel spins gain 53 meV per Pu on leaving the crystal's symmetry, under which the electrons share a degenerate level's orbitals equally. That comes from filling some of those orbitals rather than others, together with the distortion, and mostly from the filling if the atoms hardly move.", "Spin–orbit coupling, which the search of orders leaves out, splits an f shell's levels by itself, so the real crystal may gain nothing by distorting.", "A distortion to a lower symmetry strains the crystal by up to 0.4%, which is averaged out in the structure that is given.", "r²SCAN puts the filled 5f levels of plutonium too high and the empty ones too low, which can close a gap, and then makes its magnetic order and spin polarisation unreliable. Such salts are usually insulators, so the real crystal may well have a gap."]}}